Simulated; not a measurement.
{"formula": "CaTa6Sn6", "space_group": "P6/mmm", "property": "plasma frequency and Fermi velocity", "method": {"name": "r²SCAN", "program": "The DFT code and BoltzTraP2 26.3.1", "known_error": "In our tests on 28 metals, its plasma frequencies missed the measured ones by 13% in the median and were mostly too high, most of all in the magnets Fe and FeSn, at 1.7 and 2.6 times the measured."}, "notes": ["BoltzTraP2 interpolated the bands from 1020 irreducible k-points. The sums over the Fermi surface are at 300 K, without spin–orbit coupling. The plasma frequency is Drude's, unscreened. All electrons are taken to have one mean free path λ, which isn't calculated. Correlations that make electrons heavier are left out.", "The remaining notes are on the crystal's structure and ground state.", "r²SCAN puts grey tin, the reference for Sn, about 0.1 eV per atom too far below white tin, the metal (against the real difference in Mehl et al., arXiv:2010.07168). So a metal's formation energy can be about 0.1 eV too high for each Sn atom, as our fit to measured intermetallics also finds, with a wide scatter. That changes its energy above the hull only where elemental Sn is a competing phase."], "structure": {"cell": {"a": 5.761, "c": 9.669}, "sites": [["Ca", "1a", 0, 0, 0], ["Ta", "6i", 0.5, 0, 0.2506], ["Sn", "2c", "1/3", "2/3", 0], ["Sn", "2d", "1/3", "2/3", 0.5], ["Sn", "2e", 0, 0, 0.3131]], "relaxed_in": "r²SCAN", "starting_structure": "a guess, made by putting other elements into another crystal's structure, and relaxing or resizing it with learned potentials"}, "values": {"plasma_frequency_eV": 2.71, "rms_fermi_velocity_1e5_m_per_s": 4.13, "resistivity_times_mean_free_path_1e-16_ohm_m2": 30.1, "lowest_plasma_frequency_eV": 1.92, "highest_plasma_frequency_eV": 3.03, "resistivity_times_mean_free_path_along_best_axis_1e-16_ohm_m2": 24.8, "resistivity_times_mean_free_path_along_worst_axis_1e-16_ohm_m2": 52.9}, "ground_state": {"method": "r²SCAN", "program": "dft", "energy_above_hull_meV_per_atom": 21, "magnetic_order": "none"}, "notes_on_the_results": {"notes": ["The plasma frequency is 3.03 eV in the ab plane and 1.92 along c, with a root mean square of 2.71. On their own k-mesh, these sums have 0.35 states per eV and atom at the Fermi level.", "The resistivity times λ is 24.8 × 10⁻¹⁶ Ω m² in the ab plane and 52.9 along c, with a harmonic mean of 30.1."]}, "run_times": {"this_property": ["r²SCAN single point with band energies (13 atoms, 196 k-points, bands at 30 k-points): 20 s on 4 vCPUs (AMD EPYC).", "r²SCAN single point with band energies, 8 runs (13 atoms, 196 k-points): from 11 s (bands at 76 k-points) to 44 s (bands at 1,020 k-points) on 16 vCPUs (AMD EPYC), summing to 3.9 min.", "BoltzTraP2, band interpolation and Boltzmann transport, 5 runs (13 atoms, 8 bands): from 4 s (30 irreducible k-points) to 11 s (1,020 irreducible k-points) on 4 vCPUs (Intel Xeon), summing to 28 s.", "Together these used 65 vCPU-minutes."]}}